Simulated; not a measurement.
{"formula": "Cs2HAsO4·2H2O", "space_group": "P2_1/c", "property": "large polarons", "method": {"name": "r²SCAN, by Fröhlich's model and Feynman's solution of it, from the band masses, the Born charges and the vibrations at Γ", "program": "dft", "known_error": "In our tests on six simple semiconductors and halides, the electrons' coupling lay within 20% of the value that follows from measurements in five (listed by Devreese, arXiv:cond-mat/0004497) and was half of it in CuCl (whose measured phonon we took from memory), and holes, edges of d or f bands and compounds of Pb, Bi or Po weren't tested."}, "notes": ["Spin–orbit coupling is left out. Where an edge is made of the levels of As, other than s levels, it can change that carrier's mass severalfold, and the other values change with the mass.", "Masses are in electron masses, at the polar phonons' energy from each band edge, and α is the Fröhlich coupling. The model leaves out short-range forces, which can trap a carrier whatever its α.", "Here k is in the reciprocal vectors of the cell that is given.", "The remaining notes are on the crystal's structure and ground state.", "The gap in r²SCAN is typically 20 to 30% too narrow, by our tests."], "values": {"electron_frohlich_coupling": 4.3, "electron_polaron_binding_meV": 151, "electron_polaron_mass_m_e": 1.4, "hole_frohlich_coupling": null, "hole_polaron_binding_meV": null, "hole_polaron_mass_m_e": null, "mean_longitudinal_polar_phonon_meV": 33}, "structure": {"cell": {"a": 7.787, "b": 14.315, "c": 8.196, "beta": 118.1}, "sites": [["Cs", "4e", 0.2409, 0.2322, 0.2448], ["Cs", "4e", 0.2491, 0.5803, 0.7528], ["H", "4e", 0.1481, 0.0791, 0.454], ["H", "4e", 0.1829, 0.0264, 0.8792], ["H", "4e", 0.2758, 0.7359, 0.4866], ["H", "4e", 0.3212, 0.0287, 0.6223], ["H", "4e", 0.3544, 0.0772, 0.0488], ["As", "4e", 0.2463, 0.6405, 0.2398], ["O", "4e", 0.0744, 0.5763, 0.2558], ["O", "4e", 0.1481, 0.7174, 0.0647], ["O", "4e", 0.2167, 0.0831, 0.9562], ["O", "4e", 0.2856, 0.0861, 0.5472], ["O", "4e", 0.3672, 0.7058, 0.4452], ["O", "4e", 0.4247, 0.5768, 0.2355]], "relaxed_in": "r²SCAN", "starting_structure": "a measured one from the Crystallography Open Database"}, "ground_state": {"method": "r²SCAN", "program": "dft", "energy_above_hull_meV_per_atom": 0, "magnetic_order": "none"}, "notes_on_the_results": {"notes": ["ε∞ is 2.47 and ε₀ is 7.12, and 1/ε∞ − 1/ε₀, as a mean over directions, is 0.264. The longitudinal polar modes that screen most lie between 10 and 111 meV. One mean stands for them only roughly.", "Electrons, at Γ: the conductivity mass is 0.49, and α uses ⟨√m⟩² = 0.49. Summed over the polar modes, α is 4.30, and with a mean phonon of 33 meV the length √(ħ/2mω) is 15.4 Å. The polaron is bound by 151 meV, and its mass is 1.4.", "Holes, at a point near k = (0.35, 0, −0.31): their bands are flat in some direction, so they have no mass, and the model doesn't apply."]}, "run_times": {"this_property": ["r²SCAN DFPT Γ-point phonons, permittivity and Born charges with their ground state (56 atoms, 20 k-points, further k-points of its own for the field's response): 4.0 min on 16 vCPUs (Intel Xeon).", "r²SCAN single point with band energies, 3 runs (56 atoms, 20 k-points): from 16 s (bands at 1 k-point) to 5.4 min (bands at 197 k-points) on 16 vCPUs (Intel Xeon), summing to 9.6 min.", "Together these used 3.6 vCPU-hours."]}}